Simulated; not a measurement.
{"formula": "PbSn3Te4", "space_group": "Cmmm", "property": "pair of antisites", "of": {"defect": "Pb and Sn on each other's sites", "charge": 0}, "method": {"name": "r²SCAN+rVV10 supercell, relaxed in a fixed cell", "program": "dft", "known_error": "It wasn't checked against measurement; in seven tests a larger cell changed it by up to 0.34 eV, and may change it by more where the two atoms aren't neighbours or leave their sites."}, "notes": ["Two nearby atoms of unlike elements, from among Pb, Sn and Te, were exchanged in a supercell of 64 atoms that repeats every 12.7 Å, and all atoms were relaxed in the fixed cell.", "Only the neutral defect was calculated, though in a crystal with a gap a charged one may cost less.", "An element's sites are numbered in the order in which the structure lists them.", "The values leave out spin–orbit coupling.", "The remaining notes are on the crystal's structure and ground state.", "Without spin–orbit coupling, the gap in r²SCAN+rVV10 of a compound of Pb, Bi or Po can be far wider than the real one, as it is in PbTe and Bi₂Te₃.", "With spin–orbit coupling a gap in r²SCAN+rVV10 is usually too narrow, so it needn't be nearer the real one than the gap without."], "structure": {"cell": {"a": 9.016, "b": 12.749, "c": 4.507}, "sites": [["Pb", "2a", 0, 0, 0], ["Sn", "2b", 0.5, 0, 0], ["Sn", "4f", 0.25, 0.25, 0.5], ["Te", "4h", 0.2554, 0, 0.5], ["Te", "4i", 0, 0.2526, 0]], "relaxed_in": "r²SCAN+rVV10", "starting_structure": "a calculated one from the Alexandria database"}, "values": {"energy_to_exchange_two_nearby_atoms_eV": -0.01}, "ground_state": {"method": "r²SCAN+rVV10", "program": "dft", "energy_above_hull_meV_per_atom": 5, "magnetic_order": "none"}, "notes_on_the_results": {"notes": ["The cheapest pair is Pb–Sn2 (4.51 Å), whose exchange takes −0.01 eV. Since that is below zero, the crystal is lower with some atoms exchanged than in this order.", "The mean distance to the atoms that were nearest to each site goes from 3.22 to 3.19 Å with Sn on Pb's site (6 Te) and from 3.19 to 3.23 Å with Pb on Sn2's site (6 Te).", "The crystal's gap in r²SCAN+rVV10 is 0.10 eV, and the swap leaves no level deep in it, and no free electrons or holes.", "A learned potential (PET-OMat) gave DFT its first guesses, and found no other low minimum by pushing the atoms around this pair, leaving aside any in which it goes back. Also relaxed: Pb–Sn1 (4.51 Å), 0.02 eV higher. Further pairs were relaxed only with that potential, which puts Sn2–Te2 (3.19 Å), Sn2–Te1 (3.19 Å), Sn1–Te2 (3.15 Å) and 3 more higher, though it can misrank them."]}, "run_times": {"this_property": ["The learned potential PET-OMat, relaxations of a supercell with an antisite pair (64 atoms, 8 defect positions): 39 s on 16 vCPUs (AMD EPYC).", "r²SCAN+rVV10 relaxation in a fixed cell, 3 runs (64 atoms, 4 k-points, 2 steps): 29 to 35 s each on 16 vCPUs (AMD EPYC), summing to 97 s.", "r²SCAN+rVV10 single point, 6 runs (64 atoms): from 39 s (4 k-points, spin-polarised) to 2.3 min (3×3×3 k-mesh) on 16 vCPUs (AMD EPYC), summing to 7.0 min.", "r²SCAN+rVV10 single point, 2 runs (8 atoms): 9 s (32 k-points) and 15 s (216 k-points) on 4 vCPUs (AMD EPYC).", "Together these used 2.5 vCPU-hours.", "Its runs, timed or not, include those on the perfect crystal."]}}